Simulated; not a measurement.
{"formula": "NiMn2(PO4)3", "space_group": "C2", "property": "piezoelectric response", "method": {"name": "r²SCAN+U (U = 2.4 eV on Ni and 1.7 eV on Mn), from the Berry phases and stresses of strained cells, the Born charges and the vibrations at Γ, at 0 K", "program": "dft", "known_error": "In our tests of r²SCAN on three crystals like wurtzite, d₃₃ was 2 to 20% from the measured one, and a soft crystal's coefficients, or those whose electrons' and atoms' parts largely cancel, can be much further off; none of those tests was on a magnet."}, "notes": ["The coefficients are the independent ones of one domain, in Voigt's notation, with x along a and y in the plane of a and b. e is for a held strain, and d for a free crystal. Both change sign in the inverted crystal.", "The remaining notes are on the crystal's structure and ground state.", "In our tests on oxides, the gap in r²SCAN with a U missed measured ones by 0.5 eV on average, and was about as often too wide as too narrow.", "r²SCAN+U can choose the wrong magnetic order, or give one to a crystal that really has none.", "With a U, an order of the d orbitals can distort a crystal far more than it really does."], "values": {"largest_longitudinal_e_C_per_m2": null, "largest_longitudinal_d_pC_per_N": null, "largest_shear_d_pC_per_N": null, "size_of_hydrostatic_d_pC_per_N": null, "largest_longitudinal_g_mV_m_per_N": null, "largest_thickness_coupling_k2_percent": null, "largest_shear_thickness_coupling_k2_percent": null, "largest_clamped_film_e31f_C_per_m2": null, "largest_harvesting_figure_GPa": null, "e_C_per_m2": null, "d_pC_per_N": null}, "structure": {"cell": {"a": 14.202, "b": 8.482, "c": 8.458, "beta": 125}, "sites": [["Ni", "4c", 0.2488, 0, 0.2458], ["Mn", "4c", 0.1076, 0.5008, 0.8903], ["Mn", "4c", 0.1107, 0.001, 0.3957], ["P", "2a", 0, 0.7881, 0], ["P", "2b", 0, 0.7025, 0.5], ["P", "4c", 0.1465, 0.1485, 0.7941], ["P", "4c", 0.1474, 0.3555, 0.2848], ["O", "4c", 0.031, 0.3955, 0.2452], ["O", "4c", 0.0339, 0.0946, 0.7577], ["O", "4c", 0.0546, 0.687, 0.9228], ["O", "4c", 0.0673, 0.7958, 0.4461], ["O", "4c", 0.0912, 0.5899, 0.6659], ["O", "4c", 0.0971, 0.8919, 0.1592], ["O", "4c", 0.1598, 0.416, 0.1284], ["O", "4c", 0.1618, 0.1089, 0.6377], ["O", "4c", 0.1663, 0.3306, 0.8196], ["O", "4c", 0.1689, 0.1777, 0.2982], ["O", "4c", 0.2339, 0.4341, 0.4847], ["O", "4c", 0.238, 0.0749, 0.996]], "relaxed_in": "r²SCAN+U (U = 2.4 eV on Ni and 1.7 eV on Mn)", "starting_structure": "a calculated one from the Materials Project"}, "ground_state": {"method": "r²SCAN+U", "program": "dft", "energy_above_hull_meV_per_atom": 41, "magnetic_order": "antiferromagnetic"}, "notes_on_the_results": {"notes": ["No reliable coefficients were found. With the atoms free, the lowest eigenvalue of the elastic constants, which counts a shear's constant twice, is −53.0 GPa, and still −46.7 GPa with the vibrations and strains stiffened by their likely error, so in this method the structure is mechanically unstable. The lowest eigenvalue belongs to a strain in the proportions ε₄ = −0.8, ε₆ = 1, with x along a and y in the plane of a and b. What the strained cells gave in r²SCAN+U follows. Those numbers are for a cell that is held in this shape, and don't count as results. Elastic constants, with the atoms free and no field: C₁₁ = 233, C₁₂ = 102, C₁₃ = 96.2, C₂₂ = 247, C₂₃ = 121, C₃₃ = 229, C₄₄ = 32.5, C₅₅ = 68.9, C₆₆ = 10.6, C₁₅ = 10.6, C₂₅ = 4.5, C₃₅ = 21.9 and C₄₆ = 46.8 GPa. Piezoelectric stress coefficients, with x along a and y in the plane of a and b: e₁₄ = −0.05, e₁₆ = 0.03, e₂₁ = 0.11, e₂₂ = −0.15, e₂₃ = 0.17, e₂₅ = 0.00, e₃₄ = 0.05 and e₃₆ = 0.06 C/m².", "The remaining notes are on the crystal's structure and ground state.", "The crystal's relaxation began in space group R-3c with 36 atoms in the primitive cell, and didn't keep that symmetry."]}, "run_times": {"this_property": ["r²SCAN+U finite-difference Γ-point phonons with their ground state (36 atoms, 60 k-points, spin-polarised): 3.6 h on 16 vCPUs (Intel Xeon).", "r²SCAN+U single point with Berry-phase polarisation, 118 runs (36 atoms, spin-polarised): from 65 s (4×4×4 k-mesh) to 5.2 min (5×5×5 k-mesh) on 16 vCPUs, summing to 5.7 h.", "HSE06 single point (36 atoms, 24 k-points, spin-polarised): 15 min on 16 vCPUs (AMD EPYC).", "HSE06 DFPT permittivity and Born charges with their ground state (36 atoms, 24 k-points, further k-points of its own for the field's response, spin-polarised): 42 min on 32 vCPUs (Intel Xeon).", "Together these used 174 vCPU-hours."]}}